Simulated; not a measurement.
{"formula": "Hf2Ni12P7", "space_group": "P-6", "property": "electric field gradients and quadrupole couplings", "method": {"name": "r²SCAN", "program": "our DFT code", "known_error": "In our tests on 74 crystals, 83 quadrupole couplings of various elements lay typically 10% from the measured ones, and within 25% four times in five, though small ones can be far off."}, "notes": ["The gradients are for atoms at rest. Vzz is the tensor's principal value of largest size. A coupling is the size of eQVzz/h, for the isotope's tabulated quadrupole moment Q (Stone, IAEA, INDC(NDS)-0833, 2021). A site's number counts its element's sites in the structure's order.", "Spin–orbit coupling is left out, which can move the gradients at and beside Hf. In our tests it moved some heavy elements' by next to nothing, and Bi's in Bi₂Se₃ by over half.", "The gradient at Ni1, Ni2, Ni3 and Ni4 is less sure than the known error says. In our repeats of gradients over 0.3 × 10²¹ V/m² that passed our other checks, our DFT code's and VASP's sizes differed by over a quarter at 17 of 48 sites of Ni and 12 of 44 of Ir, against 4% of all others."], "caution": "Some of these results are doubtful; see the notes after them.", "values": {"sites": {"Hf1": {"Vzz_1e21_V_per_m2": -2.49, "asymmetry": 0.0, "Vzz_axis": "along c", "isotope": "177Hf", "quadrupole_coupling_size_MHz": 203, "highest_NQR_line_MHz": 43.5}, "Hf2": {"Vzz_1e21_V_per_m2": -3.37, "asymmetry": 0.0, "Vzz_axis": "along c", "isotope": "177Hf", "quadrupole_coupling_size_MHz": 274, "highest_NQR_line_MHz": 58.8}, "Ni1": {"Vzz_1e21_V_per_m2": 2.78, "asymmetry": 0.43, "isotope": "61Ni", "quadrupole_coupling_size_MHz": 10.9, "highest_NQR_line_MHz": 5.61}, "Ni2": {"Vzz_1e21_V_per_m2": -1.43, "asymmetry": 0.62, "isotope": "61Ni", "quadrupole_coupling_size_MHz": 5.58, "highest_NQR_line_MHz": 2.97}, "Ni3": {"Vzz_1e21_V_per_m2": 2.09, "asymmetry": 0.79, "isotope": "61Ni", "quadrupole_coupling_size_MHz": 8.18, "highest_NQR_line_MHz": 4.5}, "Ni4": {"Vzz_1e21_V_per_m2": -1.22, "asymmetry": 0.88, "isotope": "61Ni", "quadrupole_coupling_size_MHz": 4.78, "highest_NQR_line_MHz": 2.68}, "P1": {"Vzz_1e21_V_per_m2": 4.17, "asymmetry": 0.0}, "P2": {"Vzz_1e21_V_per_m2": 1.92, "asymmetry": 0.92}, "P3": {"Vzz_1e21_V_per_m2": 1.1, "asymmetry": 0.2}}}, "structure": {"cell": {"a": 8.929, "c": 3.55}, "sites": [["Hf", "1a", 0, 0, 0], ["Hf", "1d", "1/3", "2/3", 0.5], ["Ni", "3j", 0.1018, 0.3966, 0], ["Ni", "3j", 0.3896, 0.2139, 0], ["Ni", "3k", 0.0543, 0.7704, 0.5], ["Ni", "3k", 0.5385, 0.1134, 0.5], ["P", "1e", "2/3", "1/3", 0], ["P", "3j", 0.0798, 0.6272, 0], ["P", "3k", 0.2555, 0.0426, 0.5]], "relaxed_in": "r²SCAN", "starting_structure": "a calculated one from the Materials Cloud three-dimensional crystals database, as copied in the data set Massive Atomic Diversity"}, "ground_state": {"method": "r²SCAN", "program": "our DFT code", "energy_above_hull_meV_per_atom": 0, "magnetic_order": "none"}, "notes_on_the_results": {"notes": ["At Ni1, Ni2, Ni3, Ni4, P1, P2 and P3, a coarser mesh of k-points may change the gradient by up to a quarter, or by 0.04 × 10²¹ V/m² where it is small.", "Where the asymmetry is near 1, Vzz's sign and axis say little."]}, "run_times": {"this_property": ["Our DFT code, r²SCAN single point with electric field gradients, 2 runs (21 atoms): 24 s (504 k-points) and 60 s (882 k-points) on 16 vCPUs (AMD EPYC)."]}}